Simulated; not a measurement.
{"formula": "RhCu2Zn5", "space_group": "I4/mmm", "property": "orbital make-up of the electronic states", "method": {"name": "r²SCAN, with Löwdin's projections of the states", "program": "our DFT code", "known_error": "In our tests on 61 crystals, our DFT code and VASP agreed within 0.05 eV on a centre and 1 point on a share nine times in ten, but another choice of orbitals often changes a share by 10 to 60% of itself, and typically moves a centre by 0.1 eV, or by 0.3 for an early metal's d and 0.7 for a metal's p."}, "notes": ["Our DFT code projects the states on free atoms' orbitals, made orthogonal by Löwdin's method, and our own script averages over energy, so counts and shares are approximate.", "A shell's centre is the mean energy of the middle 80% of its filled states, over all its element's atoms, and its marks are the means around their 10% and 90% points. Its count includes its share of the bonds, so a formally empty shell has one too.", "In our tests against measurement (in arXiv:1505.05245 and arXiv:2007.11150), r²SCAN put the d states of Zn and Cd 1.6 to 3.2 eV too high.", "Energies are from the Fermi level, and states are counted down to −12 eV, or −17 for Zn 3d. A shell may have gaps between its marks, so its centre is a mean and needn't be a level. Weight in a distant band can pull a mark far out, and the centre too.", "Densities of states are of both spins, and are converged to about 5%, except beside narrow peaks and in dips. Those at the Fermi level are averaged over about 0.1 eV, so beside a steep edge they take in its tail."], "caution": "Some of these results are doubtful; see the notes after them.", "structure": {"cell": {"a": 3.793, "c": 14.391}, "sites": [["Rh", "2a", 0, 0, 0], ["Cu", "4e", 0, 0, 0.2467], ["Zn", "2b", 0, 0, 0.5], ["Zn", "8g", 0, 0.5, 0.13]], "relaxed_in": "r²SCAN", "starting_structure": "a calculated one from the Alexandria database"}, "values": {"filled_shells": {"Rh 4d": {"electrons_per_atom": 8.9, "centre_eV": -2.58, "lower_mark_eV": -5.1, "upper_mark_eV": -1.1}, "Cu 3d": {"electrons_per_atom": 9.8, "centre_eV": -3.48, "lower_mark_eV": -4.7, "upper_mark_eV": -2.6}, "Zn 3d": {"electrons_per_atom": 10.0, "centre_eV": -7.79, "lower_mark_eV": -8.4, "upper_mark_eV": -7.1}}, "states_at_the_fermi_level_per_eV_per_atom": 0.26, "mean_states_per_eV_per_atom_in_ranges_from_the_fermi_level": {"−1.5 to 0 eV": 0.34, "−0.3 to 0 eV": 0.26, "0 to 0.3 eV": 0.26, "0 to 1.5 eV": 0.26}, "shares_at_the_fermi_level_percent": {"Rh 4d": 22, "Cu 3d": 6, "Zn 3d": 2, "the rest": 71}, "states_at_the_fermi_level_per_eV_per_atom_of_its_element": {"Rh 4d": 0.46, "Cu 3d": 0.06, "Zn 3d": 0.007}}, "ground_state": {"method": "r²SCAN", "program": "our DFT code", "energy_above_hull_meV_per_atom": 9, "magnetic_order": "none"}, "notes_on_the_results": {"notes": ["Within 1.5 eV of the Fermi level the density of states, per eV and atom and averaged over about 0.1 eV, is highest (0.52) at −1.30 eV. Within 1.5 eV of the Fermi level it is lowest (0.20) at the upper end of that range.", "The rest of the states lies in shells that aren't named, such as most elements' outer s, or in no orbital, as between the atoms. At the Fermi level it is so large that the named shells are a poor description. Most metals' empty p shells aren't projected on, so their neighbours' counts and shares take in part of that weight."]}, "run_times": {"this_property": ["Our DFT code, r²SCAN single point with density of states (8 atoms, 10×10×10 k-mesh, 18×18×18 k-mesh for the density of states): 19 s on 16 vCPUs (AMD EPYC)."]}}